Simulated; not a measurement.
{"formula": "CaHAsO4·2H2O", "space_group": "Cc", "property": "relaxed structure and formation energy", "method": {"name": "r²SCAN+rVV10", "program": "dft", "known_error": "On layered crystals in our tests, it missed measured formation enthalpies by 0.08 eV per atom and volumes by 1.9% on average. Its competing phases and elements may have used any of our builds. Put on one zero, their energies agreed within 0.13 meV per atom in nine of ten, but about one magnetic run in fifty ended in another state."}, "notes": ["A learned potential took the relaxation's first steps, and DFT finished it. No distortion of lower symmetry was looked for, except any that an order of spins or orbitals brings, so the crystal may be unstable against one.", "The hull is built from a list of measured and predicted phases of these elements, in the same method. Most of those were relaxed by a learned potential and then loosely by DFT, which in a few left the potential's cell as it was.", "The formation energy leaves out zero-point energy, which matters with so much hydrogen.", "A label such as H1 counts that element's sites, in the structure's order.", "The gap in r²SCAN+rVV10 is typically 20 to 30% too narrow, by our tests."], "caution": "Some of these results are doubtful; see the notes after them.", "structure": {"cell": {"a": 6.506, "b": 15.32, "c": 5.922, "beta": 121.09}, "sites": [["Ca", "4a", 0, 0.1714, 0], ["H", "4a", 0.0929, 0.4337, 0.1073], ["H", "4a", 0.2487, 0.0095, 0.3468], ["H", "4a", 0.2353, 0.085, 0.5176], ["H", "4a", 0.2625, 0.4899, 0.7695], ["H", "4a", 0.2982, 0.3344, 0.9051], ["As", "4a", 0.4806, 0.1753, 0.9844], ["O", "4a", 0.0878, 0.2792, 0.3113], ["O", "4a", 0.2363, 0.374, 0.7485], ["O", "4a", 0.2505, 0.0737, 0.3628], ["O", "4a", 0.2514, 0.4466, 0.2585], ["O", "4a", 0.2633, 0.1012, 0.8289], ["O", "4a", 0.374, 0.2494, 0.109]], "relaxed_in": "r²SCAN+rVV10", "before_relaxation": {"source": "a measured one from the Crystallography Open Database", "space_group": "Cc", "cell": {"a": 6.605, "b": 15.434, "c": 5.974, "beta": 120.35}, "sites": [["Ca", "4a", 0, 0.1738, 0], ["H", "4a", 0.1109, 0.4348, 0.1178], ["H", "4a", 0.2373, 0.012, 0.3411], ["H", "4a", 0.2366, 0.0863, 0.5167], ["H", "4a", 0.2707, 0.4925, 0.7669], ["H", "4a", 0.2916, 0.3328, 0.9009], ["As", "4a", 0.4767, 0.1758, 0.984], ["O", "4a", 0.0898, 0.2786, 0.3163], ["O", "4a", 0.2167, 0.3746, 0.7381], ["O", "4a", 0.2342, 0.0743, 0.3533], ["O", "4a", 0.2592, 0.4456, 0.2526], ["O", "4a", 0.2669, 0.1022, 0.8333], ["O", "4a", 0.373, 0.2497, 0.1062]]}}, "values": {"formation_energy_eV_per_atom": -1.603, "energy_above_hull_meV_per_atom": 1, "cohesive_energy_eV_per_atom": 4.22, "band_gap_eV": 5.02, "gap_is_direct": true, "least_direct_gap_eV": 5.02, "density_g_per_cm3": 2.84, "volume_Å3_per_atom": 9.72, "magnetic_order": "none", "dimensions_of_bonding": 2, "is_polar": true, "nearest_neighbours_Å": {"H–O": 0.97, "As–O": 1.66, "Ca–O": 2.32}, "neighbours": {"Ca": "8 O at 2.32 to 2.86 Å", "H1, H3 and H4": "1 O at 0.97 to 0.99 Å, facing 1 O at 1.77 to 1.93 Å (O–H···O 164 to 171°)", "H2 and H5": "1 O at 0.99 to 1.00 Å, facing 1 O at 1.67 to 1.70 Å (O–H···O 166 to 177°)", "As": "4 O at 1.66 to 1.76 Å [AsO₄ tetrahedron, angles 103 to 117°]", "O1": "1 As at 1.66 Å and 2 Ca at 2.32 and 2.43 Å", "O2": "1 H at 1.00 Å, 1 As at 1.76 Å and 1 Ca at 2.86 Å", "O3 and O4": "2 H at 0.97 to 0.99 Å (105 to 106° apart) and 1 Ca at 2.35 to 2.43 Å", "O5": "1 As at 1.67 Å and 1 Ca at 2.63 Å", "O6": "1 H at 1.67 Å (bonded to another atom), 1 As at 1.69 Å and 2 Ca at 2.35 and 2.48 Å"}, "shortest_distances_of_other_pairs_Å": {"Ca–As": 3.18, "Ca–Ca": 3.9}, "lowest_mixture_of_other_formulas": [{"formula": "H2O", "space_group": "R-3", "share_of_atoms": 0.56, "formation_energy_eV_per_atom": -1.067, "structure_is_from": "the Materials Project"}, {"formula": "Ca5(AsO4)3(OH)", "space_group": "P6_3", "share_of_atoms": 0.242, "formation_energy_eV_per_atom": -2.525, "structure_is_from": "the Materials Project"}, {"formula": "CaAs2O6", "space_group": "P-31m", "share_of_atoms": 0.198, "formation_energy_eV_per_atom": -1.999, "structure_is_from": "the Materials Project"}], "energy_above_that_mixture_meV_per_atom": 1}, "measured": ["Measured at an unlisted temperature: a = 6.605 Å, b = 15.434 Å, c = 5.974 Å and β = 120.35° (Ferraris et al., Acta Crystallographica B, 1971; COD 9007518). The relaxed volume is 3.8% smaller. In the measured cell, the relaxed fractional coordinates put every atom within 0.12 Å of its measured place.", "Measured: density 2.71 g/cm³ (pharmacolite, synthetic).", "Measured: density 2.68 g/cm³ (pharmacolite, monoclinic).", "Measured: density 2.703 g/cm³ (pharmacolite, calculated from measured cell, X-ray cell).", "Measured: volume 10.11 Å³/atom (diffraction)."], "notes_on_the_results": {"notes": ["Through its 8 O, Ca shares edges with 2 Ca and 2 As, and corners with 2 As. Through its 4 O, As shares edges with 2 Ca, and corners with 2 Ca.", "The strongest bonds, judged by their lengths, form layers, and the shortest contact between those is H–O at 1.70 Å. Between atoms other than H it is O–O at 2.69 Å.", "The formation energy is relative to fcc Ca, H₂ molecules, grey As and O₂ molecules.", "Learned potentials relaxed some other structures of this formula and put them higher, and DFT didn't calculate them, so one may still be lower.", "No moments survive from a start with parallel spins.", "The band gap is direct, at Γ. The valence bands are as high at a point near k = (0.19, 0.79, −0.12), to within 0.01 eV. Here k is in the reciprocal axes of the conventional cell."]}, "run_times": {"relaxation_and_ground_state": ["The learned potential PET-MAD, first guess at the structure, which DFT may not use (26 atoms): 20 s on 4 vCPUs (AMD EPYC).", "r²SCAN+rVV10 single point (26 atoms, 40 k-points, spin-polarised): 11 s on 16 vCPUs (AMD EPYC).", "r²SCAN+rVV10 relaxation, 2 runs (26 atoms): 17 s (168 k-points, 2 steps) and 21 s (40 k-points, 10 steps) on 16 vCPUs (AMD EPYC).", "r²SCAN+rVV10 single point with band energies, 3 runs (26 atoms, 40 k-points): from 9 s (bands at 20 k-points) to 14 s (bands at 92 k-points) on 16 vCPUs, summing to 35 s.", "Together these used 24 vCPU-minutes."]}}